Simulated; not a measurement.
{"formula": "CsAu2F7", "space_group": "C2/c", "property": "point defect", "of": {"defect": "K on Cs's site"}, "method": {"name": "r²SCAN supercell at one k-point, searched from several starting structures in PBEsol, corrected for its size, and set against HSE06's band edges", "program": "VASP 6.6.1, with our DFT code for the band edges and the permittivity, and pydefect 0.10.1 for the correction"}, "notes": ["Charges from +2 to −2 were calculated, in a supercell of 80 atoms whose images lie 11.5 Å apart. There, at one mean-value k-point, away from Γ, VASP relaxed 15 defect structures with PBEsol, and then, with r²SCAN, the best at each charge that the defect held. A relaxation stops, often at its first step in the second functional, once it is predicted to gain under 4 meV more in the first or 8 meV in the second, and that gain is counted. One that runs out of steps may have up to 50 meV left. The size correction (after Kumagai and Oba) uses a static permittivity of 4.0 to 5.3 by axis.", "The band edges are HSE06's, by our DFT code, 4.0 eV apart. Aligned by the mean electrostatic potential, HSE06's valence-band top lies 1.06 eV below r²SCAN's, and its conduction-band bottom 0.64 eV above r²SCAN's, whose gap is 2.30 eV with the supercell's settings. These values leave out spin–orbit coupling, which narrows the ground state's gap by 0.13 eV. Unless it is said below, a deep level stays put while those edges move, so its depth changes by that edge's shift.", "An electron that might trap itself beside it wasn't sought. Only the nearest neighbours are listed, so longer bonds may be left out.", "The remaining notes are on the crystal's structure and ground state.", "In our tests on compounds of Rh, Ir, Pd, Pt or Au with oxygen or a halogen, the gap in r²SCAN was typically 30 to 50% narrower than HSE06's, which may itself be too wide.", "With spin–orbit coupling a gap in r²SCAN is usually too narrow, so it needn't be nearer the real one than the gap without."], "caution": "Some of these results are doubtful; see the notes after them.", "values": {"stable_charges": null, "transition_levels": null, "formation_energy_with_fermi_level_at_valence_band_top_eV": null, "formation_energy_with_fermi_level_in_mid_gap_eV": null}, "structure": {"cell": {"a": 11.452, "b": 10.803, "c": 7.464, "beta": 125.14}, "sites": [["Cs", "4e", 0, 0.193, 0.25], ["Au", "8f", 0.1868, 0.3999, 0.8533], ["F", "4e", 0, 0.6805, 0.25], ["F", "8f", 0.1322, 0.0333, 0.0486], ["F", "8f", 0.1421, 0.453, 0.4478], ["F", "8f", 0.2328, 0.2509, 0.7628]], "relaxed_in": "r²SCAN", "starting_structure": "a calculated one from the Materials Project"}, "ground_state": {"method": "r²SCAN", "program": "our DFT code", "energy_above_hull_meV_per_atom": 0, "magnetic_order": "none"}, "notes_on_the_results": {"notes": ["The defect's levels aren't settled, since at a charge of +2 and −2 a run didn't finish or didn't settle.", "The study goes on without counting those runs of the defect, so none of the numbers below is settled. That leaves no calculated state at a charge of +2 and −2, though one there may be stable. It may lie far lower, so any formation energy below may be far too high, and any charge beyond those that were calculated is a guess. As the Fermi level rises through the gap, the defect's charge goes from +1 to 0. (+1/0) lies 0.78 eV above the valence-band top and 3.23 eV below the conduction-band bottom: its hole traps itself on a single Au (one with 4 F neighbours). That comes from the closed shell's own orbital, counted from the band edge, which avoids the self-interaction that spreads such a carrier. This level moves with that edge, so HSE06's shift is no part of its depth. This study doesn't try the perfect crystal, which may trap a hole as deeply by itself.", "At a charge of 0, it has 12 F at 2.84 to 3.65 Å, where Cs had 12 F at 3.06 to 3.71 Å. At a charge of +1 the defect has the trapped hole. 54% of its orbital is on one Au, with 27% in all on two F nearby. The Au's 4 bonds to F, of 1.91 to 2.02 Å, shorten by 0.01 Å. Farther out, four F at 2.78 to 6.01 Å move most, by 0.46 to 0.56 Å inwards.", "Formation energy, not settled: 0.31 eV with the Fermi level in mid-gap (−0.47 eV at the valence-band top and 0.31 eV at the conduction-band bottom), under the conditions of growth that favour the defect most, with chemical potentials, counted from the elements at 0 K, of −5.65 eV for K and −5.70 eV for Cs, in equilibrium with solid AuF₃ from the Materials Project and solid KAuF₄ from the Materials Project. Where the energy is below zero, the defect would form until it had moved the Fermi level.", "At a charge of +1 the defect can capture an electron from the conduction-band bottom, which frees 3.23 eV. Its luminescence isn't settled, since its levels aren't, so these numbers are only for information. The atoms then move, by 12.5 amu^½ Å in mass-weighted distance, and give 0.96 eV to phonons, so the emission peaks at 2.27 eV. Of that relaxation, 0.26 eV is the correction for the cell's size, mostly for the ions' polarisation beyond it. The motion and its forces are only those within the cell. By the forces that set off that motion, the phonons' mean energy is 31 meV, and so the Huang–Rhys factor is 31. That makes the band 0.41 eV wide at half its height in the cold, and 0.55 eV at 300 K. The two states' parabolas cross 1.3 eV up, which is the classical barrier to capture without light. Any error in HSE06's gap passes into these energies.", "At a charge of +2 and −2 at least one starting structure didn't settle, or rearranged the whole cell, and is left out."], "on_the_method": {"known_error": "This sort of defect wasn't checked systematically, but donors' levels deeper than 0.1 eV were 0.4 eV from measured ones on average, and anion vacancies' 0.6 eV; formation energies were 0.5 eV off for Schottky and Frenkel pairs, nearly all in halides, and a like calculation of neutral oxygen vacancies was 0.8 eV off."}}, "run_times": {"this_property": ["Our DFT code, r²SCAN single point (20 atoms, 3×3×3 k-mesh): 12 s on 4 vCPUs (Intel Xeon).", "Our DFT code, HSE06 single point with band energies (20 atoms, 3×3×3 k-mesh, bands at 6 k-points): 2.6 min on 16 vCPUs (AMD EPYC).", "Our DFT code, r²SCAN single point with band energies (20 atoms, 48 k-points, bands at 4 k-points): 27 s on 4 vCPUs (Intel Xeon).", "Our DFT code, r²SCAN DFPT Γ-point phonons, permittivity and Born charges with their ground state (20 atoms, 45 k-points, further k-points of its own for the field's response): 76 s on 16 vCPUs (AMD EPYC).", "pydefect, finite-size charge corrections, 18 runs: 2 to 7 s each on 4 vCPUs, summing to 51 s.", "Its runs, timed or not, include those on the perfect crystal, and any on an element, but not those behind its hull of competing phases."]}}